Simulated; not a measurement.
{"formula": "CoGa2", "space_group": "P4/mmm", "property": "phonon-limited electrical resistivity", "method": {"name": "An attempt at harmonic phonons and their coupling to the electrons by linear response in r²SCAN, without spin–orbit coupling, and then at the Boltzmann equation, whose result our own script scales to the converged plasma energy", "program": "dft", "known_error": "In our tests it gave 0.35 to 1.6 times the measured resistivities of 37 compounds, and typically 0.85 times."}, "notes": ["The DFT code relaxed the crystal again in r²SCAN, where its volume is the same. Linear response gave its harmonic phonons and their coupling to the electrons, on a mesh that stands for a supercell 12 Å wide. The electrons' smearing of 0.4 eV, with which the phonons were calculated, can hide a weak charge-density wave. For the sums over the Fermi surface, the phonons and their coupling were interpolated onto a much denser mesh."], "caution": "Some of these results are doubtful; see the notes after them.", "structure": {"cell": {"a": 4.085, "c": 2.626}, "sites": [["Co", "1a", 0, 0, 0], ["Ga", "2e", 0, 0.5, 0.5]], "relaxed_in": "r²SCAN", "starting_structure": "a calculated one, made by putting other elements into a structure from the Materials Project or the Crystallography Open Database and relaxing it with the learned potential PET-OMat"}, "values": {"resistivity_300K_microohm_cm": null}, "ground_state": {"method": "r²SCAN", "program": "dft", "energy_above_hull_meV_per_atom": 0, "magnetic_order": "ferromagnetic", "kind_of_order_is_decided_in_this_method": false}, "notes_on_the_results": {"notes": ["No value is given. The ground state has moments, which a run in PBEsol didn't keep, and this calculation is of the crystal without them.", "The run's numbers follow all the same. They may be far off.", "By the Boltzmann equation, phonons give a perfect crystal 9.33 μΩ cm at 300 K, as the inverse of its mean conductivity. It is 7.70 in the plane of a and b, and 16.1 along c.", "Carriers, in r²SCAN: a plasma energy of 5.91 eV, 0.52 states per eV per atom at the Fermi level, and a root mean square speed of 0.61 × 10⁶ m/s. The plasma energy is a root mean square over directions. It is 6.39 in the plane of a and b, and 4.80 along c.", "Scattering: λ = 0.36, and λ_tr = 0.33 with each collision counted by how much it turns the current. Half of λ_tr comes from phonons under 16.0 meV. The lifetime, by Drude's formula, is 15.0 fs.", "In μΩ cm, the resistivity is 1207 λ_tr over the square of the plasma energy in eV, times 0.96 for how fully 300 K excites the phonons, and times 0.86 for the rest: the current favours the states that scatter least, and the bands change within kT of the Fermi level. With only the temperature and the phonons' excitation changed, as in Ziman's formula, it rises by 0.362% per K at 300 K, and falls to 1.48 μΩ cm at 77 K, where that formula errs high. Half of the resistivity at 77 K comes from phonons under 14.0 meV.", "The mean free path, weighted by the current, is 12.5 nm. A square wire 8 nm wide along a, the best of three directions at right angles, would have 14.9 μΩ cm, if its walls scatter every electron diffusely. Wires in other directions may differ: in our two tests on cubic metals, they gave up to 7% more in NiAl, and about twice as much in ReO₃.", "By Drude's formula, the resistivity is scaled from the plasma energy on the Fermi surface's mesh to the converged one. The mean free path isn't scaled, and its change with the mesh isn't given. With an eighth of the points on the mesh for the Fermi surface, the resistivity comes out within 1%, and the wire's differs by under 1%. The full mesh's density of states is within 3% of the converged one. The phonons' own mesh wasn't refined. The phonons were calculated directly at none of the wavevectors that would double the primitive cell, so an instability there could be missed.", "The remaining notes are on the crystal's structure and ground state.", "The magnetic order is undecided, since the lowest states are too close to rank with confidence. DFT often gives a metal weak moments that the real one lacks, so this one's may not be real."]}, "run_times": {"this_property": ["r²SCAN single point (3 atoms, 192 k-points): 3 s on 4 vCPUs (AMD EPYC).", "r²SCAN relaxation (3 atoms, 882 k-points, 4 steps): 8 s on 4 vCPUs (AMD EPYC).", "r²SCAN relaxation (3 atoms, 4,608 k-points, 4 steps): 9 s on 16 vCPUs (AMD EPYC).", "r²SCAN DFPT electron–phonon coupling with its ground state, Boltzmann resistivity and Eliashberg equations (3 atoms, 1,215 k-points, 45-point q-mesh, 23,040-point fine k- and q-mesh): 5.3 min on 16 vCPUs (AMD EPYC).", "Together these used 88 vCPU-minutes."]}}